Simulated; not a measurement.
{"material": "amorphous SiO₂/largely crystalline HfO₂ with an oxide layer of 50% Lu and 50% Yb", "family": "dipole layers between amorphous silica and largely crystalline hafnia", "design": {"dopant": "Lu", "codopant": "Yb", "share": 50}, "added_cations_1e14_per_cm2": {"Lu": 3.63, "Yb": 3.63}, "method": "Learned potentials made this structure. NEP89 quenched the two films, and PET-MAD relaxed them, and then, with every mass set to 25 u, melted the middle of the stack at 5000 K, held it at 3200 K for 4.5 ps, cooled it to 1400 K in 9 ps and then to 100 K, and relaxed it. r²SCAN in VASP at 420 eV (PAW, Γ point, dipole correction) then relaxed it for up to 12 steps, towards 0.12 eV/Å. Atoms tagged 0 stayed where the potentials put them, and those tagged 2 moved as one body. A threshold shift is the vacuum step of a blank, which is the same stack with a layer of HfO₂, less this stack's. The learned potential is poor for open 4f shells, so it melted Lu in place of Yb, and only the DFT relaxation tells the two apart. There Yb is trivalent, with its 4f electrons held in the core, so their levels are left out of the gap. Our DFT code has no PAW file of Eu, Gd or Yb with 4f in the core, so VASP calculated these cells. The undoped ones are our DFT code's.", "check_against_measurements": "This method missed its check: for six elements, differences between mean shifts were 0.32 V off, where 0.25 was allowed and predicting no change gives 0.44. That supports a large change's direction, and not its size. The other quantities are unchecked. No measured shift was compared for Lu. No measured shift was compared for Yb.", "limits": "There is no silicon channel, gate metal or fixed charge, and the layer was put at the interface by hand. The potentials have no explicit long-range electrostatics. PET-MAD's energies favour large dipoles more than r²SCAN's do, so it probably exaggerates differences between layers. The slab's free faces can set its gap. The melt's height is fixed by an assumed volume for each oxide, which the added thickness mostly repeats.", "note": "This is one small glass. Its step scatters from glass to glass by 0.6 to 1.2 V, depending on the layer, so only the mean of many is a prediction. A state's shares are of its weight inside VASP's PAW spheres, and another division would give other shares.", "zero_of_the_shifts": "The blank only adds HfO₂ to HfO₂, which should shift nothing, yet its vacuum step lies 0.26 ± 0.05 V from that of the stack with no layer, for an unknown cause. So the zero of these shifts is unsure by about that much, and those from the blank were mostly more negative than the measured ones.", "threshold_shift_of_all_cells_V": {"mean": -0.288, "standard_error": 0.083, "cells": 128, "mean_from_the_stack_with_no_layer": -0.023}, "r2SCAN": {"vacuum_step_hafnia_less_silica_eV": -1.032, "slab_gap_eV": 4.152, "highest_filled_state_shares": {"O": 0.88, "Si": 0.0, "Hf": 0.02, "Yb": 0.04, "Lu": 0.05}, "lowest_empty_state_shares": {"O": 0.14, "Si": 0.0, "Hf": 0.86, "Yb": 0.0, "Lu": 0.0}, "threshold_shift_V": 0.258, "largest_force_left_eV_per_angstrom": 0.324, "dopants": {"Lu": {"effective_coordination_number": 5.52, "oxygen_bond_angstrom": 2.221, "share_of_its_oxygens_on_Si": 0.21, "share_of_its_oxygens_on_Hf": 0.68}, "Yb": {"effective_coordination_number": 4.81, "oxygen_bond_angstrom": 2.177, "share_of_its_oxygens_on_Si": 0.5, "share_of_its_oxygens_on_Hf": 0.38}}, "Si_O_Si_bridges": 41, "oxygens_on_one_Si": 14, "O_O_bonds": 0}, "structure_from_the_learned_potentials": {"cell_angstrom": [10.5, 10.5, 29.0], "elements": "O O O O O O Si O O O O Si O Si O O O O O O Si Si O O O Si O O Si Si O O Si O O O Si Si O O O Si O Si O Si O O O O O Si Si Si O O Si Si O Si O Si O Si O O O Si O O O Si O O O Hf O O O Hf Hf Hf O O O Hf Hf O O O O O O O O O O O Hf O O Hf O Hf O Hf O O Hf Hf O O Hf O O Hf Hf Hf O O O O O Hf Hf Hf O O O O O O Hf O O O Hf Hf O O Hf Hf O O O O Yb Yb O Lu O O Lu O O O Lu Yb Yb O Lu O O O", "tags": "10001101011011010100010001101011110100110100101110011000110110110010001012112222121121221212222111111221211221212112211222212111121221121112221211111111111111111111", "positions_angstrom": [[5.824, 4.774, 17.133], [0.661, 9.747, 8.175], [6.392, 0.08, 5.91], [7.056, 6.276, 7.8], [0.256, 2.137, 11.313], [6.781, 4.433, 9.908], [3.548, 4.322, 8.422], [3.485, 9.627, 14.502], [1.014, 5.761, 5.552], [2.612, 8.125, 9.123], [5.799, 0.601, 13.026], [2.032, 4.522, 5.851], [3.383, 7.152, 11.451], [6.62, 9.589, 9.949], [0.21, 8.219, 6.057], [8.878, 2.218, 9.534], [8.786, 9.761, 6.9], [3.428, 5.526, 9.493], [6.623, 9.384, 8.324], [3.448, 2.837, 9.069], [7.683, 5.137, 8.731], [4.734, 8.06, 11.706], [4.848, 4.446, 7.453], [6.923, 8.059, 5.975], [3.56, 4.6, 5.199], [10.395, 5.789, 9.426], [6.778, 5.366, 12.471], [0.083, 6.417, 7.964], [1.864, 9.586, 9.295], [8.781, 2.547, 7.924], [8.084, 9.798, 10.542], [1.017, 6.494, 10.382], [7.012, 1.747, 13.261], [3.995, 9.493, 11.953], [0.452, 0.403, 5.797], [1.789, 4.231, 13.32], [10.4, 6.648, 6.353], [6.131, 1.59, 6.478], [0.207, 4.198, 9.621], [4.325, 6.556, 16.299], [1.228, 3.154, 5.402], [2.737, 2.342, 16.357], [7.602, 1.926, 7.037], [0.953, 1.858, 6.363], [10.232, 8.479, 14.202], [5.069, 4.354, 5.846], [8.8, 5.957, 9.67], [5.815, 8.241, 10.526], [6.663, 2.797, 12.064], [2.431, 1.623, 6.973], [10.278, 2.245, 7.417], [9.846, 3.172, 10.522], [4.689, 0.492, 11.766], [3.51, 1.493, 8.165], [5.62, 2.829, 5.526], [5.017, 1.381, 7.631], [5.802, 6.022, 13.6], [7.247, 4.186, 11.482], [8.871, 6.285, 5.867], [2.593, 6.798, 10.063], [1.177, 9.679, 10.771], [7.275, 6.494, 6.208], [5.446, 7.525, 13.05], [5.945, 6.262, 16.471], [2.263, 4.556, 7.463], [8.531, 4.134, 7.792], [5.616, 0.339, 10.43], [10.399, 9.663, 6.73], [6.222, 5.468, 5.453], [3.064, 0.186, 8.974], [8.435, 0.991, 13.102], [7.186, 9.444, 6.789], [0.688, 1.287, 20.067], [4.099, 10.139, 23.788], [7.976, 8.8, 19.31], [9.16, 2.38, 19.64], [9.336, 2.492, 21.787], [7.596, 7.699, 23.743], [7.601, 10.142, 23.791], [5.847, 3.74, 23.371], [6.15, 7.763, 19.568], [7.598, 1.082, 22.266], [4.154, 6.771, 19.765], [4.782, 9.443, 16.817], [4.097, 2.446, 23.738], [3.259, 8.409, 16.076], [4.102, 6.326, 22.265], [9.349, 10.462, 21.977], [2.186, 7.302, 14.636], [4.096, 4.89, 23.796], [3.186, 3.938, 16.317], [2.342, 2.486, 21.786], [0.602, 4.886, 23.801], [9.344, 7.74, 21.785], [5.851, 10.463, 21.974], [0.879, 5.462, 15.976], [8.864, 3.986, 11.526], [7.575, 3.562, 19.078], [4.264, 0.261, 18.348], [9.664, 6.577, 17.806], [0.32, 8.898, 19.33], [5.851, 8.991, 23.363], [5.844, 2.49, 21.783], [0.046, 4.805, 17.652], [7.597, 4.891, 23.8], [9.348, 7.419, 19.631], [9.352, 1.08, 18.149], [0.592, 2.444, 23.741], [9.346, 3.741, 23.375], [5.923, 2.637, 19.703], [5.85, 5.21, 21.981], [2.401, 7.102, 17.796], [7.598, 6.33, 22.271], [5.567, 9.62, 19.256], [4.298, 3.869, 19.348], [2.352, 8.988, 23.364], [0.602, 6.324, 22.268], [2.568, 5.232, 14.705], [0.685, 6.552, 20.189], [2.358, 7.735, 21.779], [7.591, 2.448, 23.744], [4.106, 7.697, 23.736], [9.35, 5.214, 21.989], [2.167, 7.875, 19.61], [4.098, 1.077, 22.263], [0.617, 10.422, 18.099], [2.017, 4.556, 18.502], [7.512, 1.262, 20.242], [2.64, 9.746, 18.918], [0.607, 7.694, 23.735], [4.458, 5.227, 13.884], [2.35, 5.208, 21.978], [9.349, 8.993, 23.369], [6.16, 1.548, 17.96], [7.614, 6.435, 20.194], [0.6, 10.135, 23.794], [3.747, 5.336, 18.052], [2.066, 2.856, 19.664], [4.056, 1.432, 20.043], [2.347, 10.46, 21.975], [0.598, 1.076, 22.268], [2.348, 3.74, 23.371], [1.581, 9.387, 16.555], [5.851, 7.739, 21.779], [6.449, 7.258, 17.619], [9.203, 3.634, 16.903], [9.352, 10.274, 14.789], [1.758, 2.169, 12.982], [3.526, 1.528, 12.028], [5.302, 0.259, 15.176], [2.003, 1.856, 17.824], [4.078, 1.441, 16.507], [0.242, 7.638, 16.051], [0.561, 0.258, 13.252], [1.821, 1.978, 15.126], [7.333, 10.252, 15.678], [1.804, 9.047, 13.195], [7.195, 3.172, 16.745], [9.791, 0.202, 11.419], [9.654, 9.502, 16.862], [7.647, 10.236, 17.806], [0.126, 3.735, 19.527], [6.66, 6.246, 15.011], [6.704, 2.299, 14.761]]}, "structure_after_r2SCAN": {"cell_angstrom": [10.5, 10.5, 29.0], "elements": "O O O O O O Si O O O O Si O Si O O O O O O Si Si O O O Si O O Si Si O O Si O O O Si Si O O O Si O Si O Si O O O O O Si Si Si O O Si Si O Si O Si O Si O O O Si O O O Si O O O Hf O O O Hf Hf Hf O O O Hf Hf O O O O O O O O O O O Hf O O Hf O Hf O Hf O O Hf Hf O O Hf O O Hf Hf Hf O O O O O Hf Hf Hf O O O O O O Hf O O O Hf Hf O O Hf Hf O O O O Yb Yb O Lu O O Lu O O O Lu Yb Yb O Lu O O O", "tags": "10001101011011010100010001101011110100110100101110011000110110110010001012112222121121221212222111111221211221212112211222212111121221121112221211111111111111111111", "positions_angstrom": [[6.04, 4.607, 16.849], [0.661, 9.747, 8.175], [6.392, 0.08, 5.91], [7.056, 6.276, 7.8], [0.338, 2.045, 11.161], [6.792, 4.333, 9.826], [3.548, 4.322, 8.422], [3.544, 9.402, 14.235], [1.014, 5.761, 5.552], [2.634, 8.067, 8.997], [5.919, 0.509, 12.879], [2.032, 4.522, 5.851], [3.343, 7.222, 11.4], [6.699, 9.51, 9.926], [0.21, 8.219, 6.057], [8.885, 2.177, 9.518], [8.786, 9.761, 6.9], [3.446, 5.52, 9.497], [6.623, 9.384, 8.324], [3.448, 2.837, 9.069], [7.683, 5.137, 8.731], [4.752, 8.052, 11.644], [4.848, 4.446, 7.453], [6.923, 8.059, 5.975], [3.56, 4.6, 5.199], [10.384, 5.778, 9.422], [6.814, 5.336, 12.257], [0.083, 6.417, 7.964], [1.913, 9.531, 9.231], [8.781, 2.547, 7.924], [8.181, 9.634, 10.485], [1.021, 6.481, 10.364], [7.162, 1.628, 13.098], [4.074, 9.518, 11.791], [0.452, 0.403, 5.797], [1.879, 4.112, 12.977], [10.4, 6.648, 6.353], [6.131, 1.59, 6.478], [0.213, 4.182, 9.564], [4.527, 6.403, 16.09], [1.228, 3.154, 5.402], [2.934, 2.142, 16.032], [7.602, 1.926, 7.037], [0.953, 1.858, 6.363], [10.365, 8.268, 13.967], [5.069, 4.354, 5.846], [8.792, 5.947, 9.683], [5.884, 8.182, 10.506], [6.738, 2.699, 11.948], [2.431, 1.623, 6.973], [10.278, 2.245, 7.417], [9.896, 3.122, 10.47], [4.806, 0.484, 11.62], [3.51, 1.493, 8.165], [5.62, 2.829, 5.526], [5.017, 1.381, 7.631], [5.858, 5.926, 13.414], [7.299, 4.096, 11.379], [8.871, 6.285, 5.867], [2.586, 6.792, 10.012], [1.267, 9.537, 10.721], [7.275, 6.494, 6.208], [5.422, 7.453, 12.984], [6.142, 6.11, 16.206], [2.263, 4.556, 7.463], [8.531, 4.134, 7.792], [5.758, 0.318, 10.318], [10.399, 9.663, 6.73], [6.222, 5.468, 5.453], [3.064, 0.186, 8.974], [8.562, 0.849, 12.894], [7.186, 9.444, 6.789], [0.915, 0.973, 19.629], [4.323, 9.827, 23.33], [8.149, 8.62, 19.073], [9.354, 2.227, 19.15], [9.56, 2.18, 21.329], [7.82, 7.386, 23.285], [7.825, 9.829, 23.333], [6.071, 3.428, 22.913], [6.374, 7.564, 19.203], [7.822, 0.769, 21.808], [4.354, 6.506, 19.335], [4.917, 9.188, 16.465], [4.321, 2.134, 23.28], [3.36, 8.182, 15.779], [4.326, 6.014, 21.807], [9.572, 10.15, 21.519], [2.274, 7.053, 14.402], [4.32, 4.577, 23.338], [3.386, 3.737, 15.998], [2.566, 2.174, 21.328], [0.826, 4.574, 23.343], [9.568, 7.428, 21.327], [6.074, 10.151, 21.516], [0.978, 5.147, 15.688], [8.919, 3.92, 11.482], [7.688, 3.376, 18.813], [4.438, 0.013, 17.966], [9.808, 6.359, 17.451], [0.541, 8.662, 19.031], [6.075, 8.679, 22.905], [6.068, 2.177, 21.325], [0.328, 4.655, 17.486], [7.821, 4.578, 23.342], [9.532, 7.239, 19.236], [9.557, 0.838, 17.74], [0.816, 2.132, 23.283], [9.57, 3.428, 22.917], [6.095, 2.362, 19.319], [6.074, 4.898, 21.523], [2.468, 6.813, 17.403], [7.822, 6.017, 21.813], [5.788, 9.405, 18.829], [4.479, 3.573, 18.975], [2.576, 8.676, 22.906], [0.826, 6.011, 21.81], [2.64, 5.019, 14.424], [0.858, 6.247, 19.722], [2.582, 7.423, 21.321], [7.815, 2.135, 23.286], [4.33, 7.384, 23.278], [9.574, 4.901, 21.53], [2.346, 7.612, 19.202], [4.322, 0.765, 21.805], [0.771, 10.17, 17.777], [2.249, 4.296, 18.179], [7.772, 0.991, 19.768], [2.865, 9.439, 18.504], [0.831, 7.382, 23.277], [4.556, 5.057, 13.69], [2.574, 4.896, 21.52], [9.573, 8.68, 22.91], [6.338, 1.347, 17.559], [7.834, 6.193, 19.757], [0.824, 9.823, 23.336], [3.961, 5.083, 17.714], [2.288, 2.581, 19.293], [4.28, 1.125, 19.66], [2.57, 10.148, 21.517], [0.821, 0.764, 21.81], [2.572, 3.427, 22.913], [1.676, 9.159, 16.224], [6.075, 7.426, 21.321], [6.738, 7.119, 17.282], [9.473, 3.331, 17.001], [9.488, 10.051, 14.597], [1.863, 2.02, 12.745], [3.7, 1.575, 11.834], [5.46, -0.014, 14.921], [2.226, 1.609, 17.474], [4.269, 1.226, 16.141], [0.386, 7.371, 15.778], [0.636, 0.097, 13.07], [1.982, 1.805, 14.83], [7.477, 10.064, 15.427], [1.834, 8.848, 13.001], [7.425, 3.005, 16.508], [9.884, 0.1, 11.266], [9.757, 9.162, 16.624], [7.816, 10.044, 17.573], [0.42, 3.459, 19.315], [6.826, 6.111, 14.743], [6.953, 2.196, 14.589]]}, "run_times": ["melt and quench of 2 cells with the learned potential PET-MAD, 64 runs (164 atoms): 2,031 to 5,452 s each on 4 vCPUs (AMD EPYC, Intel Xeon).", "r²SCAN relaxation in VASP, 128 runs (164 atoms): 2,058 to 8,592 s each on 16 vCPUs (AMD EPYC, Intel Xeon).", "HSE06 single point in VASP, 4 runs (164 atoms): 1,301 to 2,022 s each on 16 vCPUs (AMD EPYC, Intel Xeon)."]}